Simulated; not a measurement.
{"formula": "La6TeO12", "space_group": "R-3", "property": "orbital make-up of the electronic states", "method": {"name": "r²SCAN, with Löwdin's projections of the states", "program": "our DFT code", "known_error": "In our tests on 61 crystals, our DFT code and VASP agreed within 0.05 eV on a centre and 1 point on a share nine times in ten, but another choice of orbitals often changes a share by 10 to 60% of itself, and typically moves a centre by 0.1 eV, or by 0.3 for an early metal's d and 0.7 for a metal's p."}, "notes": ["Our DFT code projects the states on free atoms' orbitals, made orthogonal by Löwdin's method, and our own script averages over energy, so counts and shares are approximate.", "A shell's centre is the mean energy of the middle 80% of its filled states, over all its element's atoms, and its marks are the means around their 10% and 90% points. Its count includes its share of the bonds, so a formally empty shell has one too.", "What a shell has below the lowest energy that is counted, as in the 2s bands of N, O and F, is left out, so its count can be short.", "Energies are from the valence-band top, and states are counted down to −12 eV, or −17 for Te 5s. A shell may have gaps between its marks, so its centre is a mean and needn't be a level. Weight in a distant band can pull a mark far out, and the centre too.", "The shares of the highest filled and the lowest empty state are means over any states that are degenerate with them. Those within 0.3 eV can differ, since a flatter band nearby can outweigh that state.", "The rest of the states lies in shells that aren't named, such as most elements' outer s, or in no orbital, as between the atoms. Most metals' empty p shells aren't projected on, so their neighbours' counts and shares take in part of that weight.", "The d shell of La is wide enough to take in part of the neighbours' states, so its weight in the filled states can be too high.", "The f shell of La is empty in the free atom, so its count is mixed in from other states, and its weight in the filled states depends much on the projection.", "r²SCAN puts the empty f levels of La too low, so their share of the lowest empty states can be too high.", "These states are calculated without spin–orbit coupling, which would split Te 5p.", "The remaining notes are on the crystal's structure and ground state.", "The gap in r²SCAN is typically 20 to 30% too narrow, by our tests."], "values": {"filled_shells": {"La 5d": {"electrons_per_atom": 1.1, "centre_eV": -1.78, "lower_mark_eV": -3.1, "upper_mark_eV": -0.7}, "La 4f": {"electrons_per_atom": 0.2, "centre_eV": -0.85, "lower_mark_eV": -2.2, "upper_mark_eV": -0.1}, "Te 5s": {"electrons_per_atom": 0.8, "centre_eV": -8.68, "lower_mark_eV": -10.5, "upper_mark_eV": -8.6}, "Te 5p": {"electrons_per_atom": 1.3, "centre_eV": -4.7, "lower_mark_eV": -4.8, "upper_mark_eV": -4.6}, "O 2p": {"electrons_per_atom": 4.8, "centre_eV": -1.39, "lower_mark_eV": -3.4, "upper_mark_eV": -0.3}}, "shares_within_0.3_eV_of_the_valence_band_top_percent": {"O 2p": 87, "La 4f": 5, "La 5d": 3, "the rest": 5}, "shares_within_0.3_eV_of_the_conduction_band_bottom_percent": {"O 2p": 35, "Te 5s": 26, "La 5d": 15, "La 4f": 9, "the rest": 15}, "shares_of_the_highest_filled_state_percent": {"O 2p": 88, "La 4f": 5, "La 5d": 2, "the rest": 5}, "shares_of_the_lowest_empty_state_percent": {"O 2p": 32, "Te 5s": 24, "La 5d": 11, "La 4f": 7, "the rest": 27}}, "structure": {"cell": {"a": 10.354, "c": 9.928}, "sites": [["La", "18f", 0.0462, 0.2537, 0.649], ["Te", "3a", 0, 0, 0], ["O", "18f", 0.0364, 0.2278, 0.4049], ["O", "18f", 0.0415, 0.176, 0.8932]], "relaxed_in": "r²SCAN", "starting_structure": "a calculated one from the Open Quantum Materials Database"}, "ground_state": {"method": "r²SCAN", "program": "our DFT code", "energy_above_hull_meV_per_atom": 0, "magnetic_order": "none"}, "run_times": {"this_property": ["Our DFT code, r²SCAN single point with density of states (19 atoms, 4×4×4 k-mesh, 9×9×9 k-mesh for the density of states): 27 s on 16 vCPUs (AMD EPYC)."]}}